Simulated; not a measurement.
{"formula": "MgHfN2", "space_group": "I4_1/amd", "property": "spin–orbit splittings at the band edges", "method": {"name": "r²SCAN with spin–orbit coupling", "program": "dft", "known_error": "In our tests on 11 semiconductors with no atom heavier than tellurium, r²SCAN's split-off energies were typically 5% under the measured ones (in Carrier and Wei, arXiv:cond-mat/0403409), while its gaps are usually too narrow, and its spin splittings have had only one test against measurement (Sakano et al., arXiv:1205.3005)."}, "notes": ["The bands, and so the gap, were made self-consistent with spin–orbit coupling, with no atom moved.", "The crystal has an inversion, which with time reversal keeps every level twofold, so no band's spins are split.", "The remaining notes are on the crystal's structure and ground state.", "The gap in r²SCAN is typically 20 to 30% too narrow, by our tests."], "structure": {"origin_choice": 2, "cell": {"a": 4.418, "c": 9.143}, "sites": [["Mg", "4a", 0, 0.75, 0.125], ["Hf", "4b", 0, 0.25, 0.375], ["N", "8e", 0, 0.25, 0.1353]], "relaxed_in": "r²SCAN", "starting_structure": "a calculated one from the Open Quantum Materials Database"}, "values": {"r²SCAN_gap_without_the_coupling_eV": 1.19, "r²SCAN_gap_with_the_coupling_eV": 1.13, "valence_top_at": "Γ", "conduction_bottom_at": "Γ", "valence_split_off_energy_eV": 0.16, "valence_spin_splitting_meV": 0, "valence_spin_splitting_coefficient_α_eV_Å": 0, "conduction_spin_splitting_meV": 0, "conduction_spin_splitting_coefficient_α_eV_Å": 0}, "ground_state": {"method": "r²SCAN", "program": "dft", "energy_above_hull_meV_per_atom": 0, "magnetic_order": "none"}, "notes_on_the_results": {"notes": ["Without the coupling, the valence edge at Γ has three levels within 3.8 meV. With it, the second pair of levels there lies 30 meV lower than the first, and the third 174 meV lower. That fits one threefold level which the crystal field has split, with a split-off energy of 159 meV, though the levels' orbitals weren't examined.", "Without the coupling, the conduction edge isn't a threefold level that lies clear of the other bands, so it gets no split-off energy."]}, "run_times": {"this_property": ["r²SCAN+SOC single point with band energies (8 atoms, 5×5×5 k-mesh, with a search for the band edges): 25 s on 16 vCPUs (AMD EPYC)."]}}